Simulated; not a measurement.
{"formula": "ScW2Fe9", "space_group": "R-3m", "property": "electric field gradients and quadrupole couplings", "method": {"name": "r²SCAN", "program": "dft", "known_error": "In our tests on 74 crystals, none a known magnet or with a U, 83 quadrupole couplings lay typically 10% from the measured ones, but small ones can be far off, and in four salts with nearly degenerate d orbitals Fe's Mössbauer splittings were mostly 1.6 to 3 times too large."}, "notes": ["The gradients are for atoms at rest. Vzz is the tensor's principal value of largest size. A coupling is the size of eQVzz/h, for the isotope's tabulated quadrupole moment Q (Stone, IAEA, INDC(NDS)-0833, 2021). A site's number counts its element's sites in the structure's order.", "Spin–orbit coupling is left out, which can move the gradients at and beside W. In our tests it moved some heavy elements' by next to nothing, and Bi's in Bi₂Se₃ by over half.", "At W, Fe1, Fe2 and Fe3, a coarser mesh of k-points may change the gradient by up to a quarter, or by 0.04 × 10²¹ V/m² where it is small.", "We haven't compared a gradient at W with measurement, so the known error doesn't cover it.", "The gradients are those of the magnetic state, whose order, uneven filling of the orbitals or slight distortion can give a site a gradient or an asymmetry that the structure's symmetry forbids. Where it makes a site's atoms differ, the largest is given. An NQR line leaves out the hyperfine field of that order, which would split it.", "The remaining notes are on the crystal's structure and ground state.", "r²SCAN puts the magnetic metals Cr, Fe and Co too low in energy beside many of their compounds, so one that has been made can seem unstable, most of all where that element is among its competing phases.", "r²SCAN can give a metal moments that are too large, or that the real one lacks, and can choose the wrong order."], "caution": "Some of these results are doubtful; see the notes after them.", "values": {"sites": {"Sc": {"Vzz_1e21_V_per_m2": 2.97, "asymmetry": 0.0, "Vzz_axis": "along c", "isotope": "45Sc", "quadrupole_coupling_size_MHz": 15.8, "highest_NQR_line_MHz": 3.39}, "W": {"Vzz_1e21_V_per_m2": 13.0, "asymmetry": 0.0}, "Fe1": {"Vzz_1e21_V_per_m2": -4.94, "asymmetry": 0.0}, "Fe2": {"Vzz_1e21_V_per_m2": -5.63, "asymmetry": 0.0}, "Fe3": {"Vzz_1e21_V_per_m2": -5.05, "asymmetry": 0.89}}}, "structure": {"cell": {"a": 4.81, "c": 23.628}, "sites": [["Sc", "3a", 0, 0, 0], ["W", "6c", 0, 0, 0.1475], ["Fe", "3b", 0, 0, 0.5], ["Fe", "6c", 0, 0, 0.3332], ["Fe", "18h", 0.1654, 0.8346, 0.2479]], "relaxed_in": "r²SCAN", "starting_structure": "a calculated one from the Alexandria database"}, "ground_state": {"method": "r²SCAN", "program": "dft", "energy_above_hull_meV_per_atom": 130, "magnetic_order": "ferromagnetic"}, "notes_on_the_results": {"notes": ["Where the asymmetry is near 1, Vzz's sign and axis say little."]}, "run_times": {"this_property": ["r²SCAN single point with electric field gradients, 2 runs (12 atoms, spin-polarised): 34 s (500 k-points) and 73 s (1,323 k-points) on 16 vCPUs (Intel Xeon)."]}}